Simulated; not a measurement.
{"formula": "TaVSi", "space_group": "P4/nmm", "property": "electric field gradients and quadrupole couplings", "method": {"name": "r²SCAN", "program": "dft", "known_error": "In our tests on 74 crystals, 83 quadrupole couplings of various elements lay typically 10% from the measured ones, and within 25% four times in five, though small ones can be far off."}, "notes": ["The gradients are for atoms at rest. Vzz is the tensor's principal value of largest size. A coupling is the size of eQVzz/h, for the isotope's tabulated quadrupole moment Q (Stone, IAEA, INDC(NDS)-0833, 2021).", "Spin–orbit coupling is left out, which can move the gradients at and beside Ta. In our tests it moved some heavy elements' by next to nothing, and Bi's in Bi₂Se₃ by over half."], "caution": "Some of these results are doubtful; see the notes after them.", "values": {"sites": {"Ta": {"Vzz_1e21_V_per_m2": -15.8, "asymmetry": 0.0, "isotope": "181Ta", "quadrupole_coupling_size_MHz": 1208, "highest_NQR_line_MHz": 259}, "V": {"Vzz_1e21_V_per_m2": 1.86, "asymmetry": 0.0, "Vzz_axis": "along c", "isotope": "51V", "quadrupole_coupling_size_MHz": 2.34, "highest_NQR_line_MHz": 0.5}, "Si": {"Vzz_1e21_V_per_m2": -0.79, "asymmetry": 0.0}}}, "structure": {"origin_choice": 2, "cell": {"a": 3.534, "c": 6.97}, "sites": [["Ta", "2c", 0.25, 0.25, 0.3625], ["V", "2a", 0.75, 0.25, 0], ["Si", "2c", 0.25, 0.25, 0.7433]], "relaxed_in": "r²SCAN", "starting_structure": "a calculated one from the Open Quantum Materials Database"}, "ground_state": {"method": "r²SCAN", "program": "dft", "energy_above_hull_meV_per_atom": 52, "magnetic_order": "none"}, "notes_on_the_results": {"notes": ["By Löwdin's projections, V's d orbitals hold 4.07 electrons, and dxy + dx²−y² − (dxz + dyz)/2 − dz² is +0.17, with z along the axis of Vzz. These counts move charge from anions to cations, so they compare only between sites with like neighbours, and to about 0.03 electron. A positive imbalance makes Vzz more positive, but uneven p orbitals, which aren't counted, often outweigh it.", "At Ta and Si, a coarser mesh of k-points may change the gradient by up to a quarter, or by 0.04 × 10²¹ V/m² where it is small.", "The remaining notes are on the crystal's structure and ground state.", "The crystal lies 52 meV per atom above another structure of this formula, one from Alexandria in space group Pnma."]}, "run_times": {"this_property": ["r²SCAN single point with electric field gradients (6 atoms, 4,536 k-points): 10 s on 16 vCPUs (AMD EPYC).", "r²SCAN single point with electric field gradients (6 atoms, 2,028 k-points): 13 s on 4 vCPUs (AMD EPYC).", "r²SCAN single point (6 atoms, 980 k-points): 14 s on 4 vCPUs (AMD EPYC).", "Together these used 4.5 vCPU-minutes."]}}